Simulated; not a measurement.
{"formula": "CaPb5Br12", "space_group": "C2/m", "property": "lattice thermal conductivity", "of": {"temperature_K": 300}, "method": {"name": "harmonic phonons by finite displacements in r²SCAN+rVV10", "program": "Our DFT code for the forces and phonopy 4.13 for the interpolation, with our own scripts for the force constants and sums", "known_error": "In our tests of r²SCAN, 11 of 136 crystals with a measured structure had an imaginary mode, and in 7 crystals whose lowest mode was at 20i to 73i cm⁻¹, VASP's lay within 9 cm⁻¹ of it."}, "notes": ["The vibrations are calculated without spin–orbit coupling, which can shift them with such heavy atoms.", "The remaining notes are on the crystal's structure and ground state.", "Without spin–orbit coupling, the gap in r²SCAN+rVV10 of a halide of Tl or Pb is typically about 10% too narrow.", "With spin–orbit coupling a gap in r²SCAN+rVV10 is usually too narrow, so it needn't be nearer the real one than the gap without."], "values": {"conductivity_W_per_m_K": null}, "structure": {"cell": {"a": 7.597, "b": 13.159, "c": 12.726, "beta": 101.48}, "sites": [["Ca", "2a", 0, 0, 0], ["Pb", "2d", 0, 0.5, 0.5], ["Pb", "4g", 0, 0.3333, 0], ["Pb", "4h", 0, 0.1672, 0.5], ["Br", "4i", 0.1217, 0, 0.3668], ["Br", "4i", 0.2767, 0, 0.872], ["Br", "8j", 0.2024, 0.1597, 0.1281], ["Br", "8j", 0.1218, 0.3336, 0.3646]], "relaxed_in": "r²SCAN+rVV10", "starting_structure": "a calculated one from the Alexandria database"}, "ground_state": {"method": "r²SCAN+rVV10", "program": "our DFT code", "energy_above_hull_meV_per_atom": 33, "magnetic_order": "none"}, "notes_on_the_results": {"notes": ["No conductivity was calculated, since the Boltzmann equation needs every phonon to be real.", "There are imaginary modes at 2 of the 6 wavevectors that were calculated. The lowest calculated mode is 18i cm⁻¹ at Γ. It has 58% of its kinetic energy on Br and 42% on Pb. So the crystal would probably distort at 0 K, unless zero-point motion prevents it. Heat can make such a structure stable, which harmonic phonons can't show."]}, "run_times": {"this_property": ["Our DFT code, r²SCAN+rVV10 single point (18 atoms, 24 k-points): 28 s on 4 vCPUs (Intel Xeon).", "Our DFT code, r²SCAN+rVV10 single point, 142 runs: from 8 s (18 atoms, 24 k-points) to 48 s (36 atoms, 12 k-points) on 16 vCPUs (Intel Xeon), summing to 53 min.", "Our DFT code, r²SCAN DFPT permittivity and Born charges with their ground state (18 atoms, 18 k-points, further k-points of its own for the field's response): 71 s on 16 vCPUs (Intel Xeon).", "phonopy, phonon spectrum and thermal properties from given force constants (18 atoms): 4 s on 4 vCPUs (AMD EPYC).", "phonopy, phonon density of states from given force constants (18 atoms): 3 s on 4 vCPUs (AMD EPYC).", "Together these used 15 vCPU-hours."]}}